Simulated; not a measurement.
{"formula": "Mg3Au2Al", "space_group": "Ibam", "property": "Mössbauer parameters", "of": {"nucleus": "197Au"}, "method": {"name": "r²SCAN", "program": "dft", "known_error": "Those of linear gold(I) were 11 to 38% too small, and those of square-planar gold(III) up to 1.9 mm/s off, most of all where the measured one is near zero."}, "notes": ["Spin–orbit coupling is left out, which can move the gradients at and beside Au. In our tests it moved some heavy elements' by next to nothing, and Bi's in Bi₂Se₃ by over half.", "The line was fitted to shifts from −1.47 to +2.45 mm/s, so one outside that range may be further off."], "values": {"sites": {"Au": {"isomer_shift_mm_per_s": null, "quadrupole_splitting_mm_per_s": -1.73, "Vzz_1e21_V_per_m2": -16.0, "asymmetry": 0.31, "Vzz_axis": "at 35° to its shortest bond (to Al)"}}}, "structure": {"cell": {"a": 5.679, "b": 14.358, "c": 5.616}, "sites": [["Mg", "4a", 0, 0, 0.25], ["Mg", "8j", 0.2254, 0.184, 0], ["Au", "8j", 0.2292, 0.3768, 0], ["Al", "4b", 0.5, 0, 0.25]], "relaxed_in": "r²SCAN", "starting_structure": "a calculated one from the Alexandria database"}, "ground_state": {"method": "r²SCAN", "program": "dft", "energy_above_hull_meV_per_atom": 75, "magnetic_order": "none"}, "notes_on_the_results": {"notes": ["The parameters are for atoms at rest. Velocities are for the γ ray of 77.3 keV. The splitting has the sign of eQVzz, for the ground level's tabulated quadrupole moment Q of +547 mb (Stone, IAEA, INDC(NDS)-0833, 2021).", "At Au the isomer shift comes out as +6.03 mm/s.", "By Löwdin's projections in the DFT code, Au's d orbitals hold 9.75 electrons, and dxy + dx²−y² − (dxz + dyz)/2 − dz² is +0.04, with z along the axis of Vzz. These counts move charge from anions to cations, so they compare only between sites with like neighbours, and to about 0.03 electron. A positive imbalance makes Vzz more positive, but uneven p orbitals, which aren't counted, often outweigh it.", "The isomer shift is against a source in Pt, from the density at the nucleus by a straight line that is fitted to the measured shifts of 12 sites. It misses those by nearly a fifth of their range, so the shift isn't given as a value."]}, "run_times": {"this_property": ["r²SCAN single point with electric field gradients (12 atoms, 864 k-points): 78 s on 4 vCPUs (Intel Xeon).", "r²SCAN single point with electric field gradients on a coarser k-mesh as a check (12 atoms, 392 k-points): 74 s on 4 vCPUs (Intel Xeon).", "r²SCAN single point (12 atoms, 392 k-points): 9 s on 16 vCPUs (AMD EPYC).", "Together these used 13 vCPU-minutes."]}}